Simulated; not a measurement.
{"property": "core-level binding energies and their shifts (XPS)", "surface": "bare W(110)", "species": "What this step leaves on the surface.", "step": "Dissociative adsorption, on bare W(110): BCl₃ dissociates at its bond to Cl", "equation": "BCl₃ → BCl₂* + Cl*", "notation": "A star marks what is bound to the surface.", "molecules": ["BCl₃, boron trichloride"], "structure_from": "r²SCAN+rVV10 in our DFT code relaxed it, after a search with a learned potential. In that functional the step's energy is -3.43 eV, where a negative one is downhill. That doesn't show that the step occurs, and the product may have lower forms.", "series": ["Core levels after a step on several surfaces: BCl₃ dissociates at its bond to Cl, changing the surface", "Core levels after a step on bare W(110): MCl₃ dissociates at its bond to Cl, changing the central atom M", "Core levels after a step on bare W(110): BL₃ dissociates at its bond to L, changing the ligand L"], "slab": "The slab was cut from the bulk crystal, with 4 atomic layers. The lowest 2 are held at the bulk's places. Here its cell has 64 W, B and 3 Cl in all, on 1.13 nm², which makes 0.88 of the added species per nm².", "definition": "A binding energy is the energy that takes one electron out of that atom's core shell, with the other electrons relaxed and the nuclei held, as in the main line of an X-ray photoelectron spectrum (XPS). It counts from the Fermi level. For a shift from a gas, the clean face's work function is added. A shift is this line less the other, so that a positive one is a higher binding energy. Its initial-state part is the change in the depth of the shell's Kohn–Sham level without a hole, and its final-state part is the rest, which is negative where the hole is better screened. Satellites, multiplets and vibrations are left out.", "method": "Plane-wave PAW DFT in VASP 6.6.1, in r²SCAN, RPBE and PBEsol, all on that one structure, with a cutoff of 450 eV, real-space projectors, Gaussian smearing of 0.15 eV, a Γ-centred 3×3 mesh, and the Coulomb kernel cut off across the vacuum. The PAW files are W_sv_GW, B and Cl_GW. Each energy is the difference of two self-consistent total energies, with and without the hole (ΔSCF). The hole is spherical and has no spin, and the rest of the core is frozen. The runs have no spin. The electron goes to the Fermi level. Our own classical correction, for a charge and its mirror image with the calculated dipole, takes out the repulsion of the hole's periodic images. Charges are Bader's, from critic2, and count the hole's own. They're only a rough guide to a shift, since a hole makes its atom's basin swell, and the border between two atoms of one element moves easily. So a species' gain of Bader electrons overstates what the hole draws from the slab, most of all where its atom is bonded to the surface. A bond here is a distance within about 0.4 Å of the sum of two covalent radii.", "scale": "The calculation gives only differences, so each functional is made to match one measured line of each element, which no shift depends on: B 1s at 199.98 eV in BCl3 gas (as given by Beach, 1985); Cl 2p3/2 at 207.39 eV in HCl gas (as given by Beach, 1985); W 4f7/2 at 31.4 eV from the Fermi level in tungsten (as given by the X-Ray Data Booklet).", "known_errors": "Our lab check was on faces of metals, clean and with atoms or small molecules. r²SCAN missed 19 measured shifts of the substrate's own top atoms by 0.07 eV on average, or 20% of their mean size (RPBE by 0.06 eV and PBEsol by 0.06 eV), and by 0.1 at most, and had the right sign in 15 of the 15 of 0.2 eV or more. It missed 34 binding energies by 0.20 eV on average, or 0.05% (RPBE by 0.26 eV and PBEsol by 0.27 eV), and by 0.7 at most. In a change of those from one species or surface to another it missed by 0.29 eV, or 23% of the changes' mean size. That met our own marks. It had no case like this one, with such a species on this sort of substrate, so these values' errors may be larger. On the molecules by which we chose the PAW files, r²SCAN's shifts differed on average from those of all-electron PySCF, whose whole core relaxes, by 0.10 eV for B (3%; 5 molecules; 0.12 eV in the final-state part alone), 0.09 eV for Cl (3%; 7 molecules; 0.03 eV in the final-state part alone) and 0.07 eV for W (1%; 4 molecules; 0.03 eV in the final-state part alone). In tests on Al, Cu or Ru, a line moved by 0.02 eV on average and 0.07 at most with the holes twice as far apart, at the same coverage (6 holes, in PBEsol); by 0.01 eV on average and 0.02 at most with a finer k-mesh (6 holes, in PBEsol); by 0.04 eV on average and 0.14 at most with a cutoff of 600 eV and exact projectors (6 holes, in r²SCAN). At the top of a tall species the holes' distance moved one by 0.11 eV. No thicker slab of a metal was tested. No shift of a surface species from a free molecule was checked against measurements, and such a one also has the error of the face's vacuum level. The lines are for this coverage, and include the field of the species in the other cells. In three PBEsol tests outside metals, a quarter of the coverage moved a line by 0.14 to 0.37 eV, or 14 to 27% of the species' change to the vacuum level. A line also depends on its structure: bonds 0.02 Å shorter moved one molecule's Hf 4f by 0.22 eV.", "substrate": {"about": "Its own lines are of a hole in a supercell of 64 atoms of the bulk crystal, at the slab's calculated lattice. The scales' crystals have lattices of their own, so even a pure metal's line can differ a little from the one that sets its scale.", "binding_energy_eV": {"W 4f7/2": {"r²SCAN": 31.39, "RPBE": 31.39, "PBEsol": 31.39}}, "clean_face's_work_function_eV": {"r²SCAN": 4.92, "RPBE": 4.68, "PBEsol": 4.92}, "work_function_with_the_species_in_r²SCAN_eV": 4.62}, "lines": [{"line": "B 1s", "atom": "B1", "which_is": "B in BCl2, bonded to 2 Cl, and to 3 W of the surface", "atoms_like_it_with_itself": 1, "bond_lengths_ang": {"Cl": [1.86, 1.93], "surface W": [2.19, 2.36, 2.49]}, "height_over_the_clean_face's_outermost_heavy_atom_ang": 1.6, "binding_energy_eV": {"r²SCAN": 189.67, "RPBE": 190.04, "PBEsol": 190.05}, "shifts": [{"from": "free BCl3's B bonded to 3 Cl", "eV": {"r²SCAN": -5.4, "RPBE": -5.26, "PBEsol": -5.01}, "initial-state_part_in_r²SCAN_eV": -1.77, "final-state_part_in_r²SCAN_eV": -3.63}], "in_r²SCAN": {"bader_charge_without_and_with_the_hole_e": [0.43, -0.47], "species'_gain_of_bader_electrons_with_the_hole": 1.19, "correction_for_the_hole's_images_already_included_eV": 0.0}}, {"line": "Cl 2p3/2", "atom": "Cl2", "which_is": "Cl, bonded to 3 W of the surface", "atoms_like_it_with_itself": 1, "bond_lengths_ang": {"surface W": [2.48, 2.57, 2.57]}, "height_over_the_clean_face's_outermost_heavy_atom_ang": 1.9, "binding_energy_eV": {"r²SCAN": 199.64, "RPBE": 199.68, "PBEsol": 199.71}, "shifts": [{"from": "free BCl3's Cl bonded to B", "eV": {"r²SCAN": -2.32, "RPBE": -2.42, "PBEsol": -2.24}, "initial-state_part_in_r²SCAN_eV": 1.16, "final-state_part_in_r²SCAN_eV": -3.48}], "in_r²SCAN": {"bader_charge_without_and_with_the_hole_e": [-0.64, -0.13], "species'_gain_of_bader_electrons_with_the_hole": 0.53, "correction_for_the_hole's_images_already_included_eV": 0.0}}, {"line": "Cl 2p3/2", "atom": "Cl3", "which_is": "Cl in BCl2, bonded to B, and to 2 W of the surface", "atoms_like_it_with_itself": 1, "bond_lengths_ang": {"B": [1.93], "surface W": [2.57, 2.69]}, "height_over_the_clean_face's_outermost_heavy_atom_ang": 2.3, "binding_energy_eV": {"r²SCAN": 199.93, "RPBE": 199.97, "PBEsol": 200.0}, "shifts": [{"from": "free BCl3's Cl bonded to B", "eV": {"r²SCAN": -2.03, "RPBE": -2.13, "PBEsol": -1.95}, "initial-state_part_in_r²SCAN_eV": 1.42, "final-state_part_in_r²SCAN_eV": -3.45}], "in_r²SCAN": {"bader_charge_without_and_with_the_hole_e": [-0.68, -0.14], "species'_gain_of_bader_electrons_with_the_hole": 0.67, "correction_for_the_hole's_images_already_included_eV": -0.01}}, {"line": "Cl 2p3/2", "atom": "Cl4", "which_is": "Cl in BCl2, bonded to B, and to W of the surface", "atoms_like_it_with_itself": 1, "bond_lengths_ang": {"B": [1.86], "surface W": [2.68]}, "height_over_the_clean_face's_outermost_heavy_atom_ang": 2.7, "binding_energy_eV": {"r²SCAN": 199.2, "RPBE": 199.24, "PBEsol": 199.26}, "shifts": [{"from": "free BCl3's Cl bonded to B", "eV": {"r²SCAN": -2.76, "RPBE": -2.86, "PBEsol": -2.69}, "initial-state_part_in_r²SCAN_eV": 0.35, "final-state_part_in_r²SCAN_eV": -3.11}], "in_r²SCAN": {"bader_charge_without_and_with_the_hole_e": [-0.69, -0.1], "species'_gain_of_bader_electrons_with_the_hole": 0.7, "correction_for_the_hole's_images_already_included_eV": -0.02}}, {"line": "W 4f7/2", "atom": "W5", "which_is": "surface W bonded to 10 W, and to B and Cl of the species", "atoms_like_it_with_itself": 2, "bond_lengths_ang": {"W": "2.65 to 3.26", "species B": [2.49], "species Cl": [2.57]}, "height_over_the_clean_face's_outermost_heavy_atom_ang": 0.0, "binding_energy_eV": {"r²SCAN": 31.26, "RPBE": 31.27, "PBEsol": 31.28}, "shifts": [{"from": "the substrate's own line", "eV": {"r²SCAN": -0.13, "RPBE": -0.12, "PBEsol": -0.11}, "initial-state_part_in_r²SCAN_eV": 0.02, "final-state_part_in_r²SCAN_eV": -0.15}], "in_r²SCAN": {"bader_charge_without_and_with_the_hole_e": [0.2, -0.38], "correction_for_the_hole's_images_already_included_eV": 0.0}}, {"line": "W 4f7/2", "atom": "W6", "which_is": "surface W bonded to 10 W, and to Cl of the species", "atoms_like_it_with_itself": 4, "bond_lengths_ang": {"W": "2.69 to 3.20", "species Cl": [2.57]}, "height_over_the_clean_face's_outermost_heavy_atom_ang": 0.0, "binding_energy_eV": {"r²SCAN": 31.24, "RPBE": 31.24, "PBEsol": 31.25}, "shifts": [{"from": "the substrate's own line", "eV": {"r²SCAN": -0.15, "RPBE": -0.15, "PBEsol": -0.14}, "initial-state_part_in_r²SCAN_eV": 0.05, "final-state_part_in_r²SCAN_eV": -0.2}], "in_r²SCAN": {"bader_charge_without_and_with_the_hole_e": [0.11, -0.45], "range_of_the_like_atoms'_initial-state_shifts_from_this_one_eV": [-0.06, 0.04], "correction_for_the_hole's_images_already_included_eV": 0.0}}, {"line": "W 4f7/2", "atom": "W7", "which_is": "surface W bonded to 10 W, and to B of the species", "atoms_like_it_with_itself": 1, "bond_lengths_ang": {"W": "2.66 to 3.26", "species B": [2.19]}, "height_over_the_clean_face's_outermost_heavy_atom_ang": 0.0, "binding_energy_eV": {"r²SCAN": 30.94, "RPBE": 30.96, "PBEsol": 30.96}, "shifts": [{"from": "the substrate's own line", "eV": {"r²SCAN": -0.45, "RPBE": -0.43, "PBEsol": -0.43}, "initial-state_part_in_r²SCAN_eV": -0.35, "final-state_part_in_r²SCAN_eV": -0.1}], "in_r²SCAN": {"bader_charge_without_and_with_the_hole_e": [0.15, -0.48], "correction_for_the_hole's_images_already_included_eV": 0.0}}], "agreement_of_the_functionals": {"shifts_whose_sign_they_agree_on": 7, "shifts_whose_sign_they_disagree_on": 0, "their_mean_span": "0.14 eV, or 7% of the shifts' mean size"}, "clean_face's_top_atoms'_binding_energies_in_r²SCAN_eV": ["W bonded to 10 W, 0.0 Å deep: 31.16", "W bonded to 14 W, 2.2 Å deep: 31.40"], "structure": {"about": "In Å, with z along the outward normal. The atoms with lines are numbered, and the rest of the species and the slab's nearest atoms follow.", "cell_ang": [[10.951, 0.0, 0.0], [-3.65, 10.325, 0.0], [0.0, 0.0, 20.0]], "atoms": ["B1 0.00 0.00 0.00", "Cl2 -0.71 4.68 0.29", "Cl3 1.81 0.02 0.65", "Cl4 -1.13 0.97 1.11", "W5 1.46 1.25 -1.58", "W6 -2.22 3.79 -1.59", "W7 -0.41 -1.43 -1.61", "W -1.29 1.22 -1.56", "W 0.61 3.76 -1.60", "W -0.39 6.42 -1.58", "W 0.50 -3.93 -1.61", "W -1.28 5.08 -3.77", "W -1.29 -2.69 -3.82", "W 2.40 -1.40 -1.55", "W -4.91 3.80 -1.62", "W -3.10 2.49 -3.79", "W 2.37 2.51 -3.80", "W 0.55 -0.08 -3.78", "W -3.13 -1.37 -1.62", "W 4.23 1.22 -1.65", "W -2.19 -3.95 -1.63", "W 1.45 -2.66 -3.77", "W -0.36 2.50 -3.76", "W -4.01 5.07 -3.78", "W -2.19 -0.09 -3.77", "W 3.28 -0.08 -3.77", "W 3.29 3.80 -1.63", "W -4.01 1.21 -1.63"]}, "run_times": ["the ground state of a slab in VASP, in PBEsol and then RPBE and then r²SCAN (68 atoms): 2,243 s on 16 vCPUs (AMD EPYC).", "a core hole of a slab in VASP, in PBEsol and then RPBE and then r²SCAN, 7 runs (68 atoms): 3,657 to 8,172 s each on 16 vCPUs (AMD EPYC, Intel Xeon)."]}